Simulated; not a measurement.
{"formula": "MoNiP2", "space_group": "P6_3/mmc", "property": "relaxed structure and formation energy", "method": {"name": "r²SCAN", "program": "dft", "known_error": "On compounds other than oxides and halides in our tests, it missed measured formation enthalpies by 0.06 eV per atom and volumes by 1.6% on average. Its competing phases and elements may have used any of our builds. Put on one zero, their energies agreed within 0.13 meV per atom in nine of ten, but about one magnetic run in fifty ended in another state."}, "notes": ["A learned potential took the relaxation's first steps, and DFT finished it. No distortion of lower symmetry was looked for, except any that an order of spins or orbitals brings, so the crystal may be unstable against one.", "The hull is built from a list of measured and predicted phases of these elements, in the same method. Most of those were relaxed by a learned potential and then loosely by DFT, which in a few left the potential's cell as it was.", "In our tests the cohesive energies of 22 transition metals missed by 0.4 eV per atom on average, and a compound carries its elements' errors in proportion.", "The states at the Fermi level are averaged over about 0.1 eV.", "The formation energy is relative to bcc Mo, ferromagnetic fcc Ni and black P (measured enthalpies usually start from red P or else from white P, which lies higher).", "Our list of phases has no other structure of this formula, so none was compared."], "structure": {"cell": {"a": 3.331, "c": 11.133}, "sites": [["Mo", "2b", 0, 0, 0.25], ["Ni", "2a", 0, 0, 0], ["P", "4f", "1/3", "2/3", 0.112]], "relaxed_in": "r²SCAN", "before_relaxation": {"source": "a calculated one from the Materials Project", "space_group": "P6_3/mmc", "cell": {"a": 3.331, "c": 11.125}, "sites": [["Mo", "2b", 0, 0, 0.25], ["Ni", "2a", 0, 0, 0], ["P", "4f", "1/3", "2/3", 0.1119]]}}, "values": {"formation_energy_eV_per_atom": -0.628, "energy_above_hull_meV_per_atom": 0, "cohesive_energy_eV_per_atom": 4.89, "band_gap_eV": 0.0, "states_at_fermi_level_per_eV_per_atom": 0.26, "unenhanced_sommerfeld_coefficient_mJ_per_K2_per_mol_of_atoms": 0.6, "density_g_per_cm3": 6.72, "volume_Å3_per_atom": 13.38, "magnetic_order": "none", "dimensions_of_bonding": 3, "is_polar": false, "nearest_neighbours_Å": {"Ni–P": 2.29, "Mo–P": 2.46}, "neighbours": {"Mo": "6 P at 2.46 Å, 2 Ni at 2.78 Å and 6 Mo at 3.33 Å [MoP₆ trigonal prism]", "Ni": "6 P at 2.29 Å and 2 Mo at 2.78 Å [NiP₆ octahedron, angles 87 to 93°]", "P": "3 Ni at 2.29 Å and 3 Mo at 2.46 Å"}, "shortest_distances_of_other_pairs_Å": {"Ni–Ni": 3.33}, "lowest_mixture_of_other_formulas": [{"formula": "MoP", "space_group": "P-6m2", "share_of_atoms": 0.5, "formation_energy_eV_per_atom": -0.709, "structure_is_from": "the Materials Project"}, {"formula": "Ni5P4", "space_group": "P6_3mc", "share_of_atoms": 0.375, "formation_energy_eV_per_atom": -0.504, "structure_is_from": "the Materials Project"}, {"formula": "NiP2", "space_group": "Pnnm", "share_of_atoms": 0.125, "formation_energy_eV_per_atom": -0.436, "structure_is_by_analogy": true}], "energy_above_that_mixture_meV_per_atom": -30}, "notes_on_the_results": {"notes": ["Through its 6 P, Mo shares faces with 2 Ni, edges with 6 Mo, and corners with 12 Ni. Through its 6 P, Ni shares faces with 2 Mo, edges with 6 Ni, and corners with 12 Mo.", "The NiP₂ in the mixture lies 20 meV per atom below a measured form, which is in space group C2/c (COD 1526196).", "The relaxed crystal is itself among the listed phases, one from the Materials Project, and the Materials Project or the COD lists a sample in its space group.", "No lower state came from starting with parallel spins.", "Its electrons could fill whole bands, but these overlap the next by at least 0.95 eV."]}, "run_times": {"relaxation_and_ground_state": ["r²SCAN single point, 4 runs (8 atoms): from 6 s (484 k-points, light settings) to 14 s (98 k-points, spin-polarised) on 4 vCPUs, summing to 39 s.", "r²SCAN single point (8 atoms, 484 k-points, spin-polarised, light settings): 3 s on one H100 GPU.", "r²SCAN relaxation, 2 runs (8 atoms): 3 s (1,125 k-points, 4 steps) and 3 s (484 k-points, 6 steps) on one H100 GPU.", "r²SCAN single point with band energies (8 atoms, 576 k-points, bands at 184 k-points): 3 s on one H100 GPU.", "Together these used 2.6 vCPU-minutes and 12 s of an H100."]}}